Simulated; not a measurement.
{"material": "amorphous La₂O₃", "defect": "Ca in place of La", "method": "These results are calculated by density functional theory, in the hybrid HSE06 unless a key names another functional. The film is modelled by 6 periodic cells, with no surface, which were chosen from 9 for a low energy and a wide gap. First the learned potential PET-MAD-S 1.6 quenched them from the melt at about 400 K/ps, with springs to keep hot anions from pairing. r²SCAN then aged each by keeping whichever of over 100 local disturbances lowered it, and r²SCAN+rVV10 relaxed it to zero stress. Plain r²SCAN then relaxed its atoms once more. Each site is a random La atom of a cell. The film only relaxes about the defect, and isn't melted or annealed with it, so an impurity that was there during growth may be bonded otherwise. Our plane-wave PAW DFT code relaxed each charge at fixed volume and spin, first in r²SCAN (500 eV) from distorted starts and from the neighbouring charges' structures, and then in HSE06 (450 eV) from the best of those, at Γ. Spin–orbit coupling and zero-point motion are left out. Charged cells have Kumagai and Oba's correction, and vertical levels that of Gake et al., both in our own code, with the film's dielectric constants from perturbation theory in r²SCAN, at Γ in one to three of its cells.", "known_error": "In our tests, mostly on vacancies, H and main-group guests in oxides and nitrides, a site's thermodynamic level in HSE06 moved by 0.05 eV in VASP at the same structures (root mean square), by 0.2 in a cell four times as large, and by 0.2 with 60% more starts, which moved a mean of six sites by 0.1. Most hardly moved, and a few by 1 eV or more. Those starts moved HSE06's vertical levels by 0.4 eV, and formation energies in both HSE06 and r²SCAN by 0.2, apart from two sites in Si₃N₄. Where we compared them, HSE06's gaps of such cells lay from about 1.5 eV under measured ones (SiO₂ and AlN) to about 1 over (Nb₂O₅), so whether a level near an edge is in a real film's gap isn't settled.", "check_against_measurements": "In HSE06, eleven vertical levels in amorphous oxides were 0.9 eV from measured absorption, photoemission and detrapping energies (root mean square), which misses our bar of 0.6, though an absorption also has the attraction that these leave out. The error in a change was 1.2 eV, against 2.1 for predicting none. HSE06's thermodynamic levels in two silicate glasses failed against redox potentials in melts: under 80% of pairs were in order, and changes were worse than predicting none. A melt compensates each charge and these cells don't, and the errors follow the defect's charge, by about 1 eV for each unit.", "definitions": "A level is the Fermi level at which two relaxed charges are equal in energy, whatever barrier lies between them. A vertical level keeps the atoms of its first charge, and has no attraction between electron and hole. Each method's edges are its own highest filled and lowest empty levels of the same cell with nothing added. They can be tail states, and they and the film's own traps can lie on the miscoordinated atoms that a fast quench leaves. U is the level at which a charge gains an electron less that at which it loses one. It is given only at sites where every carrier is on or beside the defect, and the spin on the Ca changes in both steps with no bond between anions made or broken, so its mean needn't be the difference of the mean levels. A carrier counts as spread if under about half of it lies in a sphere of 15 atoms' volume. So small a cell can't hold a shallow, hydrogen-like state. A state with no unpaired electron is spin-restricted. Each method has its own state of each charge, which is the lowest that it found, except that one with a spread carrier has to be 0.7 eV lower to count, and one with a carrier trapped elsewhere 0.5 eV. Charges that weren't tried can be lower, as the film itself can trap further carriers. A bond is any contact within 0.45 Å of the covalent radii's sum that no third atom bridges at over 80°. Formation energies have the Fermi level at the method's own valence edge, and exchange atoms with fcc Ca and double hcp La. They leave out what the glass itself gained, where undoing the defect shows a gain. If the Ca held all the change, its formal valence would be the charge plus 3. An atom's spin or share is that in its Voronoi cell.", "charges_tried": ["0", "−1"], "site": "3 of 6", "place_angstrom": [5.06, 8.24, 4.88], "bonds_of_the_La_that_was_there_in_r2scan": "O at 2.33, O at 2.42, O at 2.42, O at 2.43, O at 2.45, O at 2.56 Å", "the_host_cells_atoms_by_number_of_bonds_in_r2scan": {"La": {"5": 4, "6": 26, "7": 11, "8": 1}, "O": {"3": 3, "4": 49, "5": 10, "6": 1}}, "structure_before_relaxing_made_from_the_r2scan_host": {"lattice_angstrom": [[12.016, 0.162, -0.108], [0.164, 12.496, -0.089], [-0.107, -0.09, 12.37]], "positions_angstrom": {"La1": [8.09, 1.04, 2.44], "La2": [10.42, 8.41, 5.29], "La3": [-0.1, 2.39, 2.33], "La4": [3.98, 11.62, 10.92], "La5": [6.99, 3.82, 8.95], "La6": [6.84, 1.63, 11.67], "La7": [10.46, 0.33, 5.22], "La8": [6.87, 6.96, 11.58], "La9": [8.24, 8.17, 2.29], "La10": [6.95, 2.65, 5.37], "La11": [9.88, 7.03, 9.17], "La12": [1.73, 8.96, 7.64], "La13": [0.61, 5.46, 6.5], "La14": [4.09, 5.59, 7.23], "La15": [5.44, 10.59, 2.0], "La16": [4.31, 4.54, 11.42], "La17": [10.5, 10.83, 1.85], "La18": [2.74, 5.06, 3.24], "La19": [1.53, 2.1, 5.25], "La20": [10.28, 0.56, 11.14], "La21": [1.36, 2.12, 11.33], "La22": [0.82, 9.83, 11.17], "La23": [10.09, 4.97, 3.71], "La24": [1.81, 8.53, 3.94], "La25": [10.39, 3.1, 8.25], "La26": [7.29, 0.26, 8.06], "La27": [10.23, 10.38, 8.37], "La28": [7.69, 10.49, 11.68], "La29": [0.91, -0.04, 8.38], "La30": [6.61, 9.13, 8.41], "La31": [4.17, 1.62, 1.96], "La32": [3.94, 2.12, 8.11], "La33": [3.46, 7.8, 0.71], "La34": [1.84, 11.6, 1.88], "La35": [6.62, 4.45, 1.97], "La36": [7.77, 6.21, 6.21], "La37": [7.89, 10.69, 4.97], "La38": [4.38, 11.75, 5.57], "La39": [9.56, 4.2, 12.11], "La40": [11.58, 7.22, 1.03], "La41": [1.01, 6.06, 10.17], "O42": [9.82, 9.05, 0.65], "O43": [1.26, 7.61, 11.94], "O44": [11.86, 8.51, 9.18], "O45": [8.92, 2.59, 10.29], "O46": [5.72, 7.41, 7.06], "O47": [6.34, 10.86, 6.94], "O48": [0.58, 9.56, 2.28], "O49": [10.22, 6.06, 5.81], "O50": [6.15, 2.35, 3.12], "O51": [3.91, 8.79, 2.81], "O52": [0.32, 0.38, 3.64], "O53": [2.62, 3.73, 6.58], "O54": [11.26, 2.4, 12.38], "O55": [11.62, 11.53, 9.78], "O56": [3.37, 6.47, 4.98], "O57": [8.02, 0.51, 4.67], "O58": [4.53, 4.22, 9.1], "O59": [2.13, 6.62, 8.14], "O60": [2.72, 0.95, 9.76], "O61": [5.93, 1.59, 9.54], "O62": [8.09, 8.43, 10.17], "O63": [5.25, 2.86, 0.33], "O64": [6.81, 4.64, 11.18], "O65": [5.87, 10.48, 10.16], "O66": [5.72, 10.38, 4.26], "O67": [11.59, 5.16, 8.44], "O68": [8.32, 2.35, 7.31], "O69": [7.88, 10.73, 2.4], "O70": [11.08, 4.86, 1.6], "O71": [0.34, 4.13, 4.52], "O72": [11.8, 1.82, 9.55], "O73": [8.12, 6.11, 1.14], "O74": [1.67, 6.81, 2.33], "O75": [3.26, 9.58, 5.79], "O76": [7.74, 4.77, 4.2], "O77": [6.17, 4.46, 6.73], "O78": [0.59, 7.74, 5.82], "O79": [8.89, 12.37, 12.69], "O80": [10.71, 6.13, 11.22], "O81": [5.46, 1.21, 6.56], "O82": [3.86, 12.18, 3.16], "O83": [8.54, 5.4, 8.36], "O84": [1.99, 4.29, 11.29], "O85": [2.57, 0.61, 6.73], "O86": [9.27, 11.73, 6.82], "O87": [14.35, 10.63, 9.37], "O88": [2.57, 0.74, 0.43], "O89": [5.75, -0.14, 0.42], "O90": [3.02, 10.16, 12.54], "O91": [4.43, 5.47, 1.65], "O92": [7.6, 8.12, 4.58], "O93": [12.02, 11.83, 0.25], "O94": [8.65, 11.66, 9.81], "O95": [4.6, 6.82, 11.29], "O96": [10.21, 10.54, 4.2], "O97": [9.96, 2.22, 3.42], "O98": [6.44, 8.77, 0.72], "O99": [10.35, 7.37, 3.17], "O100": [0.09, 10.6, 7.09], "O101": [2.34, 2.74, 2.95], "O102": [8.15, 2.97, 0.99], "O103": [11.69, 1.76, 6.62], "O104": [8.92, 8.48, 7.31], "Ca105": [5.06, 8.24, 4.88]}}, "gap_in_hse06_ev": 4.67, "gap_in_r2scan_ev": 3.67, "levels": [{"charges": "0/−1", "above_valence_edge_in_hse06_ev": 0.79, "below_conduction_edge_in_hse06_ev": 3.87, "above_valence_edge_in_r2scan_ev": 0.17, "notes_on_hse06": ["Here a carrier lies mainly on the film's atoms beyond the defect's first neighbours at charge 0, in a trap that the film has anyway or that the defect made."]}], "states_in_hse06": [{"charge": "0", "unpaired_electrons": 1, "carriers": "some trapped elsewhere in the film", "lowest_of_the_charges_tried_at_fermi_levels": "below 0.79 eV", "formation_energy_in_r2scan_ev": 3.08, "bonds_of_the_added_Ca": "O at 2.31, O at 2.33, O at 2.39, O at 2.44, O at 2.48, O at 2.58 Å", "atoms_with_most_spin": [{"atom": "O69", "spin": 0.7, "from_the_added_atom_angstrom": 4.7, "bonds": "La at 2.62, La at 2.65, La at 2.66, La at 2.93, La at 2.94, La at 3.01 Å"}, {"atom": "O79", "spin": 0.26, "from_the_added_atom_angstrom": 7.1, "bonds": "La at 2.43, La at 2.45, La at 2.50, La at 2.59, La at 3.06 Å"}], "other_minima": [{"uncorrected_energy_over_this_in_hse06_ev": 0.71, "unpaired_electrons": 1, "carriers": "on or beside the defect"}], "unpaired_electrons_tried_in_either_method": [1], "starts": {"HSE06": 4, "r²SCAN": 9}, "largest_force_ev_per_angstrom": 0.024, "relaxed_positions_of_atoms_that_moved_over_0.15_angstrom": {"La24": [1.99, 8.49, 4.01], "La36": [7.64, 6.34, 6.12], "La37": [7.9, 10.68, 5.12], "O42": [9.92, 8.95, 0.79], "O46": [5.66, 7.52, 6.92], "O48": [0.67, 9.6, 2.46], "O62": [8.17, 8.6, 10.16], "O66": [5.84, 10.47, 4.18], "O67": [11.44, 5.13, 8.45], "O68": [8.31, 2.51, 7.34], "O69": [7.96, 11.02, 2.21], "O79": [8.93, 12.22, 12.86], "O83": [7.95, 6.01, 8.57], "O89": [5.73, -0.21, 0.27], "O94": [8.63, 11.86, 9.87], "O98": [6.6, 8.85, 0.63], "O104": [8.92, 8.68, 7.21]}}, {"charge": "−1", "unpaired_electrons": 0, "lowest_of_the_charges_tried_at_fermi_levels": "above 0.79 eV", "formation_energy_in_r2scan_ev": 3.24, "correction_included_in_hse06_ev": 0.19, "bonds_of_the_added_Ca": "O at 2.26, O at 2.32, O at 2.42, O at 2.42, O at 2.44, O at 2.65 Å", "unpaired_electrons_tried_in_either_method": [0], "starts": {"HSE06": 2, "r²SCAN": 8}, "largest_force_ev_per_angstrom": 0.013, "relaxed_positions_of_atoms_that_moved_over_0.15_angstrom": {"La24": [1.96, 8.5, 4.0], "La36": [7.66, 6.31, 6.14], "O42": [9.91, 8.97, 0.74], "O48": [0.63, 9.6, 2.45], "O83": [8.1, 5.86, 8.48], "O104": [8.95, 8.63, 7.26]}}]}